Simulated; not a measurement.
{"series": "The Li adatom on Al3Li (L12)", "what_changes": "the face", "about": "These values are gathered from the members' own records, and the series may have further members that aren't given here. A pair of members is compared in the methods that have both. The methods disagree on it if two put it in opposite orders, each by more than any stated margin, and it's otherwise too close to tell if one is within that margin. Signs are counted likewise. A percentage is null where the mean size is within the margin. Agreement between methods doesn't show that they're right.", "quantities": [{"quantity": "its migration barrier in the easiest direction, in eV", "methods_and_checks": ["Plane-wave DFT, on the structures of each member's meta-GGA, which began from a learned potential's search. PBEsol and RPBE are single points. A migration barrier is the highest saddle of the lowest route found on which the defect advances without end, over the lowest form that has the same atoms, which needn't lie on that route. The faces are bare and relaxed, and are ideal cuts unless a note says otherwise. A plane's energy here is the mean of an ideal cut's two sides, so a single face of another plane can be lower. This method missed its lab check. The main method differed from 11 measured barriers of a metal's own adatom, on faces of Al, Cu, Ir, Rh and W, by 22% on average (9 too high), and gave no value for 1 more. Our limit for passing is 20%. Vacancies, formation energies and compounds' faces are unchecked."], "members": [{"member": "(100)", "note": "Its cell has 80 sites. Its face's top atoms have shifted, to a form that DFT puts under the ideal cut. In r²SCAN the Al vacancy on (100) forms for under 0.15 eV, so in equilibrium this face wouldn't stay in this form.", "r²SCAN": 0.16, "PBEsol": 0.17, "RPBE": 0.18}, {"member": "(110)", "note": "Its cell has 84 sites. Its face's top atoms have shifted, to a form that DFT puts under the ideal cut. In r²SCAN the Al vacancy on (110) forms for under 0.15 eV, so in equilibrium this face wouldn't stay in this form. In r²SCAN the Li adatom on (110) forms for under 0.15 eV, so in equilibrium this face wouldn't stay in this form.", "r²SCAN": 0.55, "PBEsol": 0.5, "RPBE": 0.51}, {"member": "(111)", "note": "Its cell has 60 sites. Its face's top atoms have shifted, to a form that DFT puts under the ideal cut. In r²SCAN the Li adatom on (111) forms for under 0.15 eV, so in equilibrium this face wouldn't stay in this form.", "r²SCAN": 0.3, "PBEsol": 0.27, "RPBE": 0.29}], "agreement": {"margin": 0.05, "all methods": {"on_each_member's_sign": {"agree": 3, "disagree": 0}, "on_each_pair's_order": {"agree": 3, "disagree": 0}}, "PBEsol against r²SCAN": {"on_each_member's_sign": {"agree": 3, "disagree": 0}, "on_each_pair's_order": {"agree": 3, "disagree": 0}, "mean_difference": -0.0233, "mean_absolute_difference_as_percent_of_the_mean_size": 8.9, "mean_absolute_difference_in_changes_between_members_as_percent_of_their_mean_size": 15.4}, "RPBE against r²SCAN": {"on_each_member's_sign": {"agree": 3, "disagree": 0}, "on_each_pair's_order": {"agree": 3, "disagree": 0}, "mean_difference": -0.01, "mean_absolute_difference_as_percent_of_the_mean_size": 6.9, "mean_absolute_difference_in_changes_between_members_as_percent_of_their_mean_size": 15.4}}}, {"quantity": "its activation energy in the easiest direction, with its effective formation from the bulk at the exact composition, in eV", "methods_and_checks": ["Plane-wave DFT, on the structures of each member's meta-GGA, which began from a learned potential's search. PBEsol and RPBE are single points. A migration barrier is the highest saddle of the lowest route found on which the defect advances without end, over the lowest form that has the same atoms, which needn't lie on that route. The faces are bare and relaxed, and are ideal cuts unless a note says otherwise. A plane's energy here is the mean of an ideal cut's two sides, so a single face of another plane can be lower. This method missed its lab check. The main method differed from 11 measured barriers of a metal's own adatom, on faces of Al, Cu, Ir, Rh and W, by 22% on average (9 too high), and gave no value for 1 more. Our limit for passing is 20%. Vacancies, formation energies and compounds' faces are unchecked."], "members": [{"member": "(100)", "note": "Its cell has 80 sites. Its face's top atoms have shifted, to a form that DFT puts under the ideal cut. In r²SCAN the Al vacancy on (100) forms for under 0.15 eV, so in equilibrium this face wouldn't stay in this form.", "r²SCAN": 0.35, "PBEsol": 0.35, "RPBE": 0.43}, {"member": "(111)", "note": "Its cell has 60 sites. Its face's top atoms have shifted, to a form that DFT puts under the ideal cut. In r²SCAN the Li adatom on (111) forms for under 0.15 eV, so in equilibrium this face wouldn't stay in this form.", "RPBE": 0.48}]}]}